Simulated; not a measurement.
{"formula": "Hf2(CN2)N2", "space_group": "P-3m1", "property": "Seebeck coefficient against doping and temperature", "of": {"carriers": "holes"}, "method": {"name": "Boltzmann equation at a constant relaxation time, on HSE06's bands with spin–orbit coupling, as our own script fitted them to its levels and r²SCAN's", "program": "The DFT code and BoltzTraP2 26.3.1", "known_error": "In our only tests with gaps over 1 eV in r²SCAN, on three oxides and TiCoSb, whose gaps reach 2.2 eV, it fell short of all 14 measured coefficients, typically by a third. Our checks add no k-points between the lines that a note describes, so a value can occasionally be off by several times what they show, above all where many bands cross near an edge, as in a supercell."}, "notes": ["Each mass is that of one parabolic band with as many holes and the same conductivity or Seebeck coefficient.", "The values without an axis are for grains of all orientations side by side.", "While one sign of carrier conducts, the coefficient depends on how the relaxation time changes with energy, and not on its length. The second set of values has scattering in proportion to the density of states, which in doped crystals missed measurements by more, nearly always falling short, and sometimes had the wrong sign.", "Doping only moves the Fermi level in the static crystal's bands, which is crude at 10²¹ per cm³. Phonon drag and polarons are left out, and whether the crystal can be so doped or so heated isn't calculated.", "The remaining notes are on the crystal's structure and ground state.", "The gap in r²SCAN is typically 20 to 30% too narrow, by our tests."], "caution": "Some of these results are doubtful; see the notes after them.", "values": {"net_doping_per_cm3": [1e+18, 1e+19, 1e+20, 1e+21], "seebeck_coefficient_microvolt_per_K": {"300 K": [632, 434, 236, 65], "600 K": [701, 503, 305, 122], "900 K": [749, 551, 353, 166]}, "seebeck_coefficient_with_scattering_by_density_of_states_microvolt_per_K": {"300 K": [629, 431, 233, 52], "600 K": [683, 485, 286, 87], "900 K": [712, 513, 314, 114]}, "seebeck_coefficient_by_axis_microvolt_per_K": {"a": {"300 K": [631, 433, 236, 68], "600 K": [705, 507, 310, 128], "900 K": [756, 558, 361, 175]}, "c": {"300 K": [632, 434, 236, 63], "600 K": [699, 501, 303, 119], "900 K": [746, 547, 350, 162]}}, "conductivity_over_relaxation_time_1e18_per_ohm_m_s": {"300 K": [0.021, 0.21, 2.1, 21], "600 K": [0.02, 0.2, 2.0, 20], "900 K": [0.02, 0.2, 2.0, 19]}, "conductivity_over_relaxation_time_by_axis_1e18_per_ohm_m_s": {"a": {"300 K": [0.0095, 0.095, 0.94, 9.7], "600 K": [0.0095, 0.095, 0.95, 9.8], "900 K": [0.0095, 0.095, 0.95, 9.4]}, "c": {"300 K": [0.043, 0.43, 4.3, 42], "600 K": [0.042, 0.42, 4.2, 41], "900 K": [0.04, 0.4, 4.0, 39]}}, "fermi_level_below_the_valence_band_top_eV": {"300 K": [-0.14, -0.08, -0.01, 0.12], "600 K": [-0.31, -0.19, -0.07, 0.11], "900 K": [-0.51, -0.33, -0.14, 0.08]}, "conductivity_mass_in_electron_masses": {"300 K": [1.4, 1.4, 1.4, 1.4], "600 K": [1.4, 1.4, 1.4, 1.4], "900 K": [1.4, 1.4, 1.4, 1.5]}, "seebeck_mass_in_electron_masses": {"300 K": [2.9, 2.9, 2.8, 2.2], "600 K": [2.5, 2.5, 2.5, 2.3], "900 K": [2.4, 2.4, 2.4, 2.4]}, "highest_power_factor_over_relaxation_time_1e10_W_per_m_K2_s": {"300 K": 13, "600 K": 30, "900 K": 53}, "doping_at_that_power_factor_per_cm3": {"300 K": 2e+20, "600 K": 7e+20, "900 K": 1e+21}, "seebeck_coefficient_at_that_power_factor_microvolt_per_K": {"300 K": 166, "600 K": 148, "900 K": 166}, "gap_of_these_bands_eV": 3.53}, "structure": {"cell": {"a": 3.515, "c": 8.04}, "sites": [["Hf", "2d", "1/3", "2/3", 0.3358], ["C", "1a", 0, 0, 0], ["N", "2c", 0, 0, 0.1524], ["N", "2d", "1/3", "2/3", 0.6057]], "relaxed_in": "r²SCAN", "starting_structure": "a calculated one, made by putting other elements into a structure from the Materials Project or the Crystallography Open Database and relaxing it with the learned potential PET-OMat"}, "ground_state": {"method": "r²SCAN", "program": "dft", "energy_above_hull_meV_per_atom": 0, "magnetic_order": "none"}, "notes_on_the_results": {"notes": ["The bands are r²SCAN's, corrected by a fit to HSE06's own levels at 46 k-points. Near the edges the fit misses a point that is left out of it by about 2 meV, on average.", "The bands have a gap of 3.53 eV, against a gap of 2.79 eV in r²SCAN with spin–orbit coupling.", "Within 0.3 eV of their top, the valence bands have maxima at a point near k = (0, 0.1, 0.02) (one valley). Here k is in the reciprocal axes of the conventional cell. Valleys with a barrier of under 15 meV between them count as one. Where two bands cross, the interpolation can make the crossing look like a valley.", "The sums count the calculated bands' states within 1.2 eV of the band edges, with BoltzTraP2's limit on the Fermi function's argument (fd._FD_XMAX) set to 60. For the second set, our script finds the mean squared velocity at each energy in bins of 0.005 meV, on up to eight randomly shifted k-meshes.", "BoltzTraP2 interpolated the bands from 587 k-points that symmetry leaves distinct, and misses further points near the edges by about 1 meV. The crystal's lattice planes lie up to 8.0 Å apart, so each k-point near a band edge was put on a line of 20 across the zone, at right angles to those planes. As a check, the sums were repeated with lines of half as many, and with a Fourier series that is smoother from one line to the next, each time with other random shifts. That changes the given tables of Seebeck coefficients and conductivities by 1% or less, with a coefficient's size taken as at least 86 μV/K and at most 500.", "The highest power factor is sought among the dopings of 10¹⁷ to 10²¹ per cm³ that give the coefficient the carriers' own sign, and leave the Fermi level within 0.5 eV of the gap. At 900 K it is still rising at one of those limits."]}, "run_times": {"this_property": ["r²SCAN+SOC single point with band energies, 5 runs (7 atoms, 144 k-points): from 12 s (bands at 60 k-points) to 24 s (bands at 139 k-points) on 16 vCPUs, summing to 91 s.", "r²SCAN+SOC single point with band energies, 2 runs (7 atoms, 144 k-points): 11 s (bands at 20 k-points) and 13 s (bands at 12 k-points) on 4 vCPUs (AMD EPYC).", "Gaussian-process model of a hybrid's correction to the bands, 3 runs: 1 s each on 4 vCPUs (Intel Xeon), summing to 3 s.", "HSE06+SOC single point with band energies, 2 runs (7 atoms, 75 k-points, light settings): 52 s (bands at 19 k-points) and 93 s (bands at 15 k-points) on 16 vCPUs.", "BoltzTraP2, band interpolation and Boltzmann transport, 3 runs (7 atoms, 5 bands): from 13 s (302 irreducible k-points) to 19 s (587 irreducible k-points) on 4 vCPUs (AMD EPYC), summing to 48 s.", "BoltzTraP2, band interpolation and search for valleys (7 atoms, 5 bands, 176 irreducible k-points): 2 s on 4 vCPUs (AMD EPYC).", "Together these used 68 vCPU-minutes."]}}